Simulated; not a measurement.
{"formula": "AgNb3O8", "space_group": "Ibam", "property": "effective masses", "method": {"name": "r²SCAN without spin–orbit coupling or phonons, as the bare bands' conductivity masses, averaged over each edge's carriers at 300 K", "program": "The DFT code and BoltzTraP2 26.3.1"}, "notes": ["A carrier's mass is the harmonic mean over directions.", "The distance to the next band is the least at one k-point, among the states within 0.1 eV of the edge.", "Coordinates of k are in the reciprocal axes of the conventional cell.", "The remaining notes are on the crystal's structure and ground state.", "The measured crystal that matches it was made under high pressure, and may be only metastable at normal pressure.", "A real form can lie above another if it is made at high pressure or temperature. DFT can also misrank two forms, as r²SCAN puts rutile above anatase, and hcp Co above bcc.", "r²SCAN puts Cu's and Ag's filled d levels too high, so such a compound's gap is typically 0.8 to 1.5 eV too narrow, and can close."], "caution": "Some of these results are doubtful; see the notes after them.", "values": {"electron_mass_mₑ": 1.8, "electron_masses_by_direction_mₑ": {"along a": 0.94, "along b": 2.4, "along c": 4.8}, "electron_density_of_states_mass_mₑ": 3.0, "effective_density_of_conduction_states_at_300_K_per_cm3": 1.3e+20, "conduction_bottom_at": "near k = (0, 1, 0.2)", "distance_to_the_next_conduction_band_eV": 0.68, "hole_mass_mₑ": 4.0, "hole_masses_by_direction_mₑ": {"along b": 2.3, "along c": 5.5, "along a": 7.1}, "hole_density_of_states_mass_mₑ": 5.7, "effective_density_of_valence_states_at_300_K_per_cm3": 3.4e+20, "valence_top_at": "zone-boundary point k = (0, 1, 0)", "distance_to_the_next_valence_band_eV": 0.03}, "structure": {"cell": {"a": 7.399, "b": 10.355, "c": 7.049}, "sites": [["Ag", "4a", 0, 0, 0.25], ["Nb", "4b", 0.5, 0, 0.25], ["Nb", "8j", 0.245, 0.2338, 0], ["O", "8j", 0.0125, 0.1682, 0], ["O", "8j", 0.1094, 0.5746, 0], ["O", "16k", 0.1925, 0.3581, 0.1994]], "relaxed_in": "r²SCAN", "starting_structure": "a measured one from the Crystallography Open Database"}, "ground_state": {"method": "r²SCAN", "program": "dft", "energy_above_hull_meV_per_atom": 9, "magnetic_order": "none"}, "notes_on_the_results": {"notes": ["The conduction band comes within 0.02 eV of its bottom at the zone-boundary point k = (0, 1, 0) too.", "HSE06 puts the valence top near k = (0, 1, 0.17), so the holes' masses may differ from these.", "The remaining notes are on the crystal's structure and ground state.", "The crystal lies 9 meV per atom above another structure of this formula, one built by analogy with a form of AgTa₃O₈, in space group P2_1/c."], "on_the_method": {"known_error": "We have no test on bands as narrow as its holes', whose masses depend strongly on the functional, and whose real carriers often hop as small polarons, while in our tests the electrons' masses of 12 semiconductors were 8% off HSE06's."}}, "run_times": {"this_property": ["r²SCAN single point with band energies, 5 runs (24 atoms, 45 k-points): from 6 s (bands at 38 k-points) to 24 s (bands at 320 k-points) on 16 vCPUs (AMD EPYC), summing to 92 s.", "r²SCAN single point with band energies (24 atoms, 45 k-points, bands at 1 k-point): 9 s on 4 vCPUs (AMD EPYC).", "BoltzTraP2, band interpolation and Boltzmann transport (24 atoms, 7 bands, 501 irreducible k-points): 5 s on 4 vCPUs (AMD EPYC).", "Together these used 25 vCPU-minutes."]}}